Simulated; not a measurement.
{"formula": "NbWIr2", "space_group": "P4/mmm", "property": "plasma frequency and Fermi velocity", "method": {"name": "r²SCAN", "program": "The DFT code and BoltzTraP2 26.3.1", "known_error": "In our tests on 28 metals, its plasma frequencies missed the measured ones by 13% in the median and were mostly too high, most of all in the magnets Fe and FeSn, at 1.7 and 2.6 times the measured."}, "notes": ["BoltzTraP2 interpolated the bands from 294 irreducible k-points. The sums over the Fermi surface are at 300 K, without spin–orbit coupling. The plasma frequency is Drude's, unscreened. All electrons are taken to have one mean free path λ, which isn't calculated. Correlations that make electrons heavier are left out."], "structure": {"cell": {"a": 3.968, "c": 3.896}, "sites": [["Nb", "1a", 0, 0, 0], ["W", "1c", 0.5, 0.5, 0], ["Ir", "2e", 0, 0.5, 0.5]], "relaxed_in": "r²SCAN", "starting_structure": "a calculated one from the Alexandria database"}, "values": {"plasma_frequency_eV": 7.62, "rms_fermi_velocity_1e5_m_per_s": 7.31, "resistivity_times_mean_free_path_1e-16_ohm_m2": 6.57, "lowest_plasma_frequency_eV": 7.34, "highest_plasma_frequency_eV": 7.76, "resistivity_times_mean_free_path_along_best_axis_1e-16_ohm_m2": 6.15, "resistivity_times_mean_free_path_along_worst_axis_1e-16_ohm_m2": 7.6}, "ground_state": {"method": "r²SCAN", "program": "dft", "energy_above_hull_meV_per_atom": 56, "magnetic_order": "none"}, "notes_on_the_results": {"notes": ["The plasma frequency is 7.76 eV in the ab plane and 7.34 along c, with a root mean square of 7.62. On their own k-mesh, these sums have 0.64 states per eV and atom at the Fermi level.", "The resistivity times λ is 6.15 × 10⁻¹⁶ Ω m² in the ab plane and 7.60 along c, with a harmonic mean of 6.57."]}, "run_times": {"this_property": ["r²SCAN single point with band energies, 3 runs (4 atoms, 686 k-points): from 9 s (bands at 128 k-points) to 11 s (bands at 294 k-points) on 4 vCPUs (AMD EPYC), summing to 29 s.", "BoltzTraP2, band interpolation and Boltzmann transport, 2 runs (4 atoms, 6 bands): 13 s (128 irreducible k-points) and 15 s (294 irreducible k-points) on 4 vCPUs (Intel Xeon).", "Together these used 3.8 vCPU-minutes."]}}